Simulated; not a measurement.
{"series": "Si2Cl6* → 2 SiCl3* on Mo₃Si(110)", "what_changes": "the layer that covers the face", "about": "These values are gathered from the members' own records, and the series may have further members that aren't given here. A pair of members is compared in the methods that have both. The methods disagree on it if two put it in opposite orders, each by more than any stated margin, and it's otherwise too close to tell if one is within that margin. Signs are counted likewise. A percentage is null where the mean size is within the margin. Agreement between methods doesn't show that they're right.", "quantities": [{"quantity": "the top above the free molecule, in eV", "methods_and_checks": ["Plane-wave PAW DFT. rev-vdW-DF2 made the structures and vibrations, from starts that learned potentials proposed, and r²SCAN+rVV10, optB88-vdW and RPBE are single points on those structures. optB88-vdW is close kin to rev-vdW-DF2, so their agreement shows little. RPBE has no dispersion, so it binds large fragments too weakly, to the slab and to each other. A star marks what is adsorbed. Energies are electronic, with no zero-point energy unless they say so. PET-MAD ran with D3 dispersion. A covered cell keeps its whole layer, and no barrier to getting through that is counted. Against 15 barriers of small molecules on Ru, Rh, Ir and NiAl, derived from measurements (three are those of functionals that match molecular beams, one of them RPBE), the mean absolute error was 0.41 eV (46% of the mean size) in rev-vdW-DF2, 0.50 (55%) in r²SCAN+rVV10, 0.35 (39%) in optB88-vdW and 0.16 (18%) in RPBE. On average rev-vdW-DF2 put the 7 from the gas 0.56 eV (77%) too low, the 5 splittings on the surface 0.29 eV (31%) too low and the 3 recombinations 0.28 eV (22%) too high. In rev-vdW-DF2, 29 differences between them of over 0.2 eV (0.87 on average) were 58% off, and 86% had the right sign. So rev-vdW-DF2 missed our pass mark (0.2 eV and 25%, with differences under 50% off and 85% right in sign). RPBE met it. Trends between faces are barely tested. No measured case had a halogen, a precursor or a large ligand, or was on Mo or a silicide. That check is of clean faces. Among spectators only two values were checked, water's binding among O on Ru and CO's barrier to burning among O on Rh (with 0.44 of a layer, against the measured 0.5), and the mean absolute error was 0.18 eV (20% of the mean size) in rev-vdW-DF2, 0.33 (37%) in r²SCAN+rVV10, 0.18 (21%) in optB88-vdW and 0.27 (30%) in RPBE. These are too few for a pass."], "members": [{"member": "none", "note": "On the lowest proposed path DFT couldn't converge this step's saddle, so the barrier is only an estimate, which may be too high or too low.", "rev-vdW-DF2": -0.58, "r²SCAN+rVV10": -0.15, "optB88-vdW": -0.5, "RPBE": 1.62}, {"member": "CO*, 4 in the cell, or 3.0 a nm²", "note": "Its own record lists doubts.", "rev-vdW-DF2": -0.14, "r²SCAN+rVV10": 0.27, "optB88-vdW": -0.27, "RPBE": 1.92}, {"member": "N(CH3)2*, 4 in the cell, or 3.0 a nm²", "note": "In DFT a rough band between a minimum of the reactants and one of the products showed no saddle above both, so the top is the highest minimum on it. Its own record lists doubts. ", "rev-vdW-DF2": 0.63, "r²SCAN+rVV10": 0.83, "optB88-vdW": 0.37, "RPBE": 3.51}, {"member": "PF3*, 4 in the cell, or 3.0 a nm²", "note": "On the lowest proposed path DFT couldn't converge this step's saddle, so the barrier is only an estimate, which may be too high or too low. Its own record lists doubts. ", "r²SCAN+rVV10": 0.32, "optB88-vdW": -0.18, "RPBE": 2.93}]}]}